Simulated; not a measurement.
{"formula": "AgPuI4", "space_group": "P2/m", "property": "effective masses", "method": {"name": "r²SCAN+rVV10 without spin–orbit coupling or phonons, as the bare bands' conductivity masses, averaged over each edge's carriers at 300 K", "program": "The DFT code and BoltzTraP2 26.3.1", "known_error": "We have no test on magnets or on bands as narrow as its electrons', whose masses depend strongly on the functional, and whose real carriers often hop as small polarons."}, "notes": ["The layers lie in the bc plane.", "A carrier's mass is the harmonic mean over directions.", "The distance to the next band is the least at one k-point, among the states within 0.1 eV of the edge.", "The moments are held in their order, which a real crystal may have lost at 300 K. Another order, even of nearly the same energy, can halve or double a heavy mass.", "Values are capped at 50 mₑ. A heavier mass is only rough, and the interpolation's noise can make it far too light.", "In reality an actinide's 5f bands are much changed by spin–orbit coupling and by correlation, which are left out, so the figures for any edge that is made of them are only a rough guide.", "The remaining notes are on the crystal's structure and ground state.", "A partly filled 5f shell has several states in r²SCAN, and a calculation can end in one that is up to 0.1 eV per atom above the lowest, with another gap and another ranking of the magnetic orders.", "r²SCAN puts the filled 5f levels of plutonium too high and the empty ones too low, so the real gap may be much wider than r²SCAN's, as it was by 1.5 to 2 eV in our tests of three dioxides.", "r²SCAN+rVV10 can choose the wrong magnetic order, or give one to a crystal that really has none."], "caution": "Some of these results are doubtful; see the notes after them.", "values": {"electron_mass_mₑ": "over 50", "electron_masses_by_direction_mₑ": {"along b": 45, "at 6° from the normal to the bc plane": "over 50", "at 6° from c": "over 50"}, "electron_mass_within_layers_mₑ": "over 50", "electron_density_of_states_mass_mₑ": 20, "effective_density_of_conduction_states_at_300_K_per_cm3": 2.3e+21, "distance_to_the_next_conduction_band_of_its_spin_eV": 0.15, "hole_mass_mₑ": 1.2, "hole_masses_by_direction_mₑ": {"along b": 0.6, "at 21° from the normal to the ab plane": 2.0, "at 21° from a": 3.0}, "hole_mass_within_layers_mₑ": 0.93, "hole_density_of_states_mass_mₑ": 1.4, "effective_density_of_valence_states_at_300_K_per_cm3": 4e+19, "distance_to_the_next_valence_band_of_its_spin_eV": 0.15}, "structure": {"cell": {"a": 6.986, "b": 4.451, "c": 7.347, "beta": 92.67}, "sites": [["Ag", "1a", 0, 0, 0], ["Pu", "1f", 0, 0.5, 0.5], ["I", "2m", 0.2673, 0, 0.6663], ["I", "2n", 0.246, 0.5, 0.1654]], "relaxed_in": "r²SCAN+rVV10", "starting_structure": "a calculated one from the Alexandria database"}, "ground_state": {"method": "r²SCAN+rVV10", "program": "dft", "energy_above_hull_meV_per_atom": 26, "magnetic_order": "antiferromagnetic"}, "notes_on_the_results": {"notes": ["Electrons: 45.3 mₑ along b, 53 at 6° from the normal to the bc plane and 190 at 6° from c, with a harmonic mean of 65. Within the layers the mass runs from 45.3 mₑ along b to 190 along c, with a harmonic mean of 73, or 47.5 with the heavier counted as 50. Their density-of-states mass, with all bands and valleys, is 20.1 mₑ. At the edge's own wavevector, the next band of its spin lies 0.22 eV higher. Among the states within 0.1 eV of the edge, that vertical distance falls to about 0.15 eV.", "The gap of these bands, 0.75 eV, is well under HSE06's, 2.15, so their edges may be other states than the real ones, or have other shapes.", "The magnetic cell is twice as large as the crystal's primitive cell. That folds the bands, so the next band can be the same one, brought from another wavevector.", "The remaining notes are on the crystal's structure and ground state.", "The ground state's moments on plutonium are the spins alone, without the orbital moments that spin–orbit coupling brings. The real moments on plutonium, and their order, may be quite different, or they may vanish."]}, "run_times": {"this_property": ["r²SCAN+rVV10 single point with band energies, 6 runs (12 atoms, 90 k-points, spin-polarised): from 59 s (bands at 39 k-points) to 5.7 min (bands at 206 k-points) on 16 vCPUs (Intel Xeon), summing to 18 min.", "BoltzTraP2, band interpolation and Boltzmann transport (12 atoms, 16 bands, 394 irreducible k-points): 6 s on 4 vCPUs (Intel Xeon).", "Together these used 4.7 vCPU-hours."]}}